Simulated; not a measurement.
{"formula": "CsRb2Al3F12", "space_group": "R-3m", "property": "Bader charges", "method": {"name": "r²SCAN, with Bader's analysis of the density", "program": "our DFT code", "known_error": "In our tests on over 100 crystals, our DFT code's and VASP's mean charges of an element differed by 0.01 e in the median, and by about 0.3 e at most, in perchlorates, where our DFT code's match a calculation with all the electrons."}, "notes": ["A Bader charge is not an oxidation state: in a salt it's usually smaller, and in an alloy it also counts how the atoms share the space.", "Our own script averages the atoms' charges, and gives any maximum of the density on a bond between two like atoms of a non-metal or metalloid to those atoms.", "The remaining notes are on the crystal's structure and ground state.", "The gap of a halide in r²SCAN is typically 25 to 35% too narrow, by our tests."], "structure": {"cell": {"a": 7.066, "c": 18.936}, "sites": [["Cs", "3a", 0, 0, 0], ["Rb", "6c", 0, 0, 0.3766], ["Al", "9d", 0.5, 0, 0.5], ["F", "18h", 0.1252, 0.8748, 0.1509], ["F", "18h", 0.1361, 0.8639, 0.7434]], "relaxed_in": "r²SCAN", "starting_structure": "a calculated one from the Alexandria database"}, "values": {"mean_charges_e": {"Cs": 0.92, "Rb": 0.94, "Al": 2.64, "F": -0.89}, "mean_basin_volumes_Å3": {"Cs": 29.9, "Rb": 29.0, "Al": 3.1, "F": 14.6}}, "ground_state": {"method": "r²SCAN", "program": "our DFT code", "energy_above_hull_meV_per_atom": 42, "magnetic_order": "none"}, "run_times": {"this_property": ["Our DFT code, r²SCAN single point with Bader charges (18 atoms, 162 k-points): 26 s on 4 vCPUs (Intel Xeon)."]}}